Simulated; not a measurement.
{"formula": "Pd21Ge8", "space_group": "I4_1/a", "property": "surface energy and work function", "of": {"face": "(1 1 0)", "termination": "Pd, with Ge at 0.14 Å beneath it as cut"}, "method": {"name": "r²SCAN on a slab", "program": "dft", "known_error": "In our r²SCAN tests, work functions were 0.2 eV too low on average and up to 0.7 (37 faces of 16 crystals), and five elements' mean surface energies within 21% of measurement; compounds' are untested."}, "notes": ["The surface stress is rough: in our test on one face of a metal, it went from 0.8 to 1.9 N/m with the mesh and the thickness.", "The cut breaks 32.1 Pd–Pd (2.71 to 3.12 Å) and 25.7 Pd–Ge (2.51 to 2.95 Å) bonds per nm², for the two new faces together.", "The slab is bare and stoichiometric. A learned potential (PET-OMat) chose its cut and starting positions, from which r²SCAN relaxed it. A reconstruction may have been missed, and no other thickness was tried."], "structure": {"origin_choice": 2, "cell": {"a": 13.143, "c": 10.067}, "sites": [["Pd", "4a", 0, 0.25, 0.125], ["Pd", "16f", 0.0143, 0.03, 0.1359], ["Pd", "16f", 0.0533, 0.3394, 0.7281], ["Pd", "16f", 0.0821, 0.3575, 0.3462], ["Pd", "16f", 0.0911, 0.0032, 0.4274], ["Pd", "16f", 0.2023, 0.4724, 0.1384], ["Ge", "16f", 0.0958, 0.3737, 0.9713], ["Ge", "16f", 0.0968, 0.0468, 0.677]], "relaxed_in": "r²SCAN", "starting_structure": "a calculated one from the Materials Project", "slab": {"atoms": 116, "thickness_A": 18.6, "surface_cell": {"a": 10.07, "b": 10.57, "gamma": 61.6}}}, "values": {"surface_energy_J_per_m2": 1.53, "work_function_eV": 4.6, "tensile_surface_stress_averaged_over_directions_N_per_m": 1.8, "outer_atoms_move_out_from_slab_middle_A": {"Pd": -0.23}}, "ground_state": {"method": "r²SCAN", "program": "dft", "energy_above_hull_meV_per_atom": 0, "magnetic_order": "none"}, "notes_on_the_results": {"notes": ["Another cut of this face gives 1.45 J/m², as the mean of its two sides.", "Another cut of this face gives 1.48 J/m², as the mean of its two sides."]}, "run_times": {"this_property": ["The learned potential PET-OMat, first guess at the structure, which DFT may not use (58 atoms): 12 s on 4 vCPUs (AMD EPYC).", "The learned potential PET-OMat, screening and relaxations of candidate slabs, 6 runs: from 10 s (at most 112 atoms) to 6.3 min (at most 118 atoms, 1 face) on 16 vCPUs, summing to 12 min.", "r²SCAN relaxation in a fixed cell, 2 runs (116 atoms, 16 k-points, cell with vacuum, 5 steps): 12 to 13 s each on one H100 GPU.", "r²SCAN relaxation in a fixed cell, 6 runs (116 atoms, cell with vacuum): from 4.8 min (12 k-points, 5 steps) to 12 min (16 k-points, 6 steps) on 16 vCPUs, summing to 45 min.", "r²SCAN single point, 2 runs: 11 s (58 atoms, 300 k-points) and 11 s (116 atoms, 36 k-points, cell with vacuum) on one H100 GPU.", "r²SCAN single point, 9 runs: from 4.4 min (116 atoms, 30 k-points, cell with vacuum) to 26 min (116 atoms, 36 k-points, cell with vacuum) on 16 vCPUs, summing to 98 min.", "Together these used 41 vCPU-hours and 47 s of an H100.", "These runs were for 8 cuts of its faces together."]}}